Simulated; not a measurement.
{"formula": "CaMgSnO4", "space_group": "Imma", "property": "elastic stiffness", "method": {"name": "r²SCAN, from the stresses under strains of about 1% with the atoms relaxed, at 0 K", "program": "dft", "known_error": "In our tests of r²SCAN on semiconductors and insulators without moments, the bulk modulus was typically 6% from the measured one (167 crystals), and the shear modulus 4%, mostly too high (57)."}, "notes": ["The constants are the independent ones, in Voigt's notation, with x along a and y in the plane of a and b.", "The first three moduli are a polycrystal's, as Hill's means of Reuss's and Voigt's bounds, and they give the sound speeds and the Debye temperature. The hydrostatic bulk modulus is a single crystal's, in the limit of zero pressure. The minimum conductivity is Cahill's estimate of what vibrations alone would carry in the same solid fully disordered, at high temperature, and isn't the crystal's.", "An elastically stable crystal can still have unstable vibrations.", "The values leave out spin–orbit coupling.", "The remaining notes are on the crystal's structure and ground state.", "The gap in r²SCAN is typically 20 to 30% too narrow, by our tests."], "caution": "Some of these results are doubtful; see the notes after them.", "values": {"bulk_modulus_GPa": 130, "shear_modulus_GPa": 40.9, "young_modulus_GPa": 111, "poisson_ratio": 0.36, "elastically_stable": true, "elastic_constants_GPa": {"C11": 185, "C12": 69.3, "C13": 117, "C22": 241, "C23": 113, "C33": 151, "C44": 66.1, "C55": 62.0, "C66": 19.7}, "density_g_per_cm3": 4.48, "hydrostatic_bulk_modulus_GPa": 129, "bulk_modulus_bounds_GPa": [129, 130], "shear_modulus_bounds_GPa": [33.7, 48.0], "universal_anisotropy_index": 2.1, "bulk_over_shear_modulus": 3.18, "young_moduli_along_x_y_z_GPa": [92.3, 153, 54.6], "linear_compressibilities_along_x_y_z_per_TPa": [2.75, 1.93, 3.06], "longitudinal_sound_speed_km_per_s": 6.41, "transverse_sound_speed_km_per_s": 3.02, "mean_sound_speed_km_per_s": 3.4, "debye_temperature_K": 430, "minimum_lattice_thermal_conductivity_W_per_m_K": 1.2}, "structure": {"cell": {"a": 6.365, "b": 6.393, "c": 9.001}, "sites": [["Ca", "4e", 0, 0.25, 0.6356], ["Mg", "4c", 0.25, 0.25, 0.25], ["Sn", "4a", 0, 0, 0], ["O", "8h", 0, 0.0309, 0.2253], ["O", "8i", 0.2171, 0.25, 0.0088]], "relaxed_in": "r²SCAN", "starting_structure": "a calculated one from the Alexandria database"}, "ground_state": {"method": "r²SCAN", "program": "dft", "energy_above_hull_meV_per_atom": 68, "magnetic_order": "none"}, "notes_on_the_results": {"notes": ["The crystal is so anisotropic that its polycrystal's shear modulus, and what follows from that, is only a rough guide."]}, "run_times": {"this_property": ["r²SCAN relaxation in a fixed cell for the elastic constants, 7 runs (14 atoms, 5×5×5 k-mesh): from 6 s (2 steps) to 12 s (4 steps) on 16 vCPUs (AMD EPYC), summing to 67 s."]}}